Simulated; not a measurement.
{"formula": "Y6CO2N3", "space_group": "C2/m", "property": "optical response and colour of a metal", "method": {"name": "r²SCAN", "program": "dft", "known_error": "In our tests on 21 metals, its reflectance near 633 nm missed the measured one by 4 percentage points in the median, but by 19 to 28 in copper, TiN and AuAl₂, and in an earlier test by 38 in VN."}, "notes": ["The spectrum is that of independent particles, without local fields or spin–orbit coupling. The free electrons' damping isn't calculated, but taken as 0.1 eV. The transitions between bands are smeared by 0.1 eV, and their lifetimes, which would smooth peaks and dips, are left out.", "A reflectance is a flat surface's at normal incidence, and the colour is that of its mirror reflection in daylight. They and ε are means over polarisations. The film is free-standing and has that mean ε, and the sunlight is AM1.5G. The sphere is far smaller than the wavelength, and a value for a range is a mean over photon energy.", "The lowest plasmon is taken as the first energy at which ε₁ rises through zero with an ε₂ under 2, or under 5 if that zero is sharp. The strongest peak of energy loss can lie far higher."], "values": {"unscreened_plasma_energy_of_free_electrons_eV": 3.73, "least_unscreened_plasma_energy_over_polarisations_eV": 3.6, "polarisation_of_plasmon_and_onset": "none, as they are those of the mean ε", "lowest_plasmon_eV": 1.4, "interband_onset_eV": null, "width_of_clear_window_above_plasmon_eV": 0.2, "reflectance_percent": {"450 nm": 18, "550 nm": 19, "633 nm": 19, "650 nm": 18}, "permittivity_at_633_nm": {"ε1": 4.2, "ε2": 3.3}, "interband_ε2": {"0.5 eV": 6.9, "0.75 eV": 1.6, "1 eV": 0.68, "1.25 eV": 0.37, "1.5 eV": 0.46, "2 eV": 3.3, "3 eV": 2.7, "5 eV": 3.9}, "colour_CIELAB": {"L*": 50, "a*": -1, "b*": 2, "C*": 2}, "sunlight_absorbed_by_an_opaque_piece_percent": 64, "daylight_through_a_10_nm_film_percent": 69, "width_of_hyperbolic_range_eV": 0.0, "absorption_of_a_small_sphere_in_water_um2_per_um3": {"400 to 700 nm": 12, "700 to 1350 nm": 22}, "mean_interband_ε2_from_800_to_2500_nm": 1.3}, "structure": {"cell": {"a": 5.995, "b": 10.382, "c": 6.004, "beta": 109.45}, "sites": [["Y", "4i", 0.2445, 0, 0.746], ["Y", "8j", 0.2497, 0.1645, 0.256], ["C", "2a", 0, 0, 0], ["O", "4g", 0, 0.3338, 0], ["N", "2d", 0, 0.5, 0.5], ["N", "4h", 0, 0.1663, 0.5]], "relaxed_in": "r²SCAN", "starting_structure": "a calculated one from the Alexandria database"}, "ground_state": {"method": "r²SCAN", "program": "dft", "energy_above_hull_meV_per_atom": 0, "magnetic_order": "none"}, "notes_on_the_results": {"notes": ["The free electrons' plasma energy is 3.73 eV (3.9 at 41° from a, 3.7 at 22° from c and 3.6 along b). With the transitions between bands, the lowest plasmon lies at 1.40 eV, where the mean ε₁ rises through zero and ε₂, with the free electrons' part, is 0.80.", "Up to 8 eV, the mean ε₂ of the transitions between bands has a local peak of 3.5 at 2.2 eV. It is already over 1 at 0.3 eV, the lowest energy that is looked at, so no onset is given. But it falls under 1 higher up. Counting only energies below 5 eV, it stays there longest from 0.88 eV, and that stretch ends at 1.60 eV. It stays under 1 from the plasmon up to 1.60 eV, which is a clear window of 0.20 eV.", "Between 0.5 and 5 eV, a small sphere of it in water absorbs with its most prominent peak at 1.20 eV, where its cross-section for each volume is 104 μm² per μm³ and ε is −3.5 + 1.1i for the polarisation that absorbs most. The sphere's plasmon needs ε₁ near −3.5 and a small ε₂."]}, "run_times": {"this_property": ["r²SCAN single point with independent-particle optics (12 atoms, 360 k-points, 180-point k-mesh for the optics, 136 bands, k·p interpolation between the k-points): 40 s on 16 vCPUs (AMD EPYC)."]}}